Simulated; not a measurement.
{"formula": "Ca3Au4Si2", "space_group": "C2/m", "property": "plasma frequency and Fermi velocity", "method": {"name": "r²SCAN", "program": "The DFT code and BoltzTraP2 26.3.1", "known_error": "In our tests on 28 metals, its plasma frequencies missed the measured ones by 13% in the median and were mostly too high, most of all in the magnets Fe and FeSn, at 1.7 and 2.6 times the measured."}, "notes": ["BoltzTraP2 interpolated the bands from 2023 irreducible k-points. The sums over the Fermi surface are at 300 K, without spin–orbit coupling. The plasma frequency is Drude's, unscreened. All electrons are taken to have one mean free path λ, which isn't calculated. Correlations that make electrons heavier are left out."], "values": {"plasma_frequency_eV": 3.78, "rms_fermi_velocity_1e5_m_per_s": 5.51, "resistivity_times_mean_free_path_1e-16_ohm_m2": 20.9, "lowest_plasma_frequency_eV": 2.16, "highest_plasma_frequency_eV": 4.98, "resistivity_times_mean_free_path_along_best_axis_1e-16_ohm_m2": 12.4, "resistivity_times_mean_free_path_along_worst_axis_1e-16_ohm_m2": 50.2}, "structure": {"cell": {"a": 11.042, "b": 4.365, "c": 8.614, "beta": 105.92}, "sites": [["Ca", "2a", 0, 0, 0], ["Ca", "4i", 0.3329, 0, 0.3341], ["Au", "4i", 0.0585, 0, 0.3763], ["Au", "4i", 0.2904, 0, 0.9276], ["Si", "4i", 0.3992, 0, 0.7174]], "relaxed_in": "r²SCAN", "starting_structure": "a calculated one from the Alexandria database"}, "ground_state": {"method": "r²SCAN", "program": "dft", "energy_above_hull_meV_per_atom": 37, "magnetic_order": "none"}, "notes_on_the_results": {"notes": ["The plasma frequency is 4.98 eV along b, 3.66 at 12° from c and 2.16 at 12° from the normal to the bc plane, with a root mean square of 3.78. On their own k-mesh, these sums have 0.40 states per eV and atom at the Fermi level.", "The resistivity times λ is 12.4 × 10⁻¹⁶ Ω m² along b, 23.2 along c and 50.2 normal to the bc plane, with a harmonic mean of 20.9."]}, "run_times": {"this_property": ["r²SCAN single point with band energies, 8 runs (9 atoms, 240 k-points): from 14 s (bands at 128 k-points) to 30 s (bands at 320 k-points) on 16 vCPUs (AMD EPYC), summing to 3.0 min.", "BoltzTraP2, band interpolation and Boltzmann transport, 4 runs (9 atoms, 5 bands): from 4 s (128 irreducible k-points) to 22 s (2,023 irreducible k-points) on 4 vCPUs (AMD EPYC), summing to 38 s.", "Together these used 50 vCPU-minutes."]}}